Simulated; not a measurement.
{"step": "AlH3Cl* → AlH3* + Cl*", "face": "RhAl(110)", "about": "Part of a network of reactions for the thermal atomic layer deposition of RhAl on itself. The slab was cut from the crystal at rev-vdW-DF2's lattice (a = 2.990 Å), and is 6.4 Å thick, with its lowest 50% of atoms held and Al and Rh outermost. In rev-vdW-DF2 it had the lowest surface energy of 8 endings of 5 low-index faces that aren't polar, each in its smallest cell, at chemical potentials midway between those of the film's equilibria with its two neighbouring solids. In rev-vdW-DF2's tests of this slab with Cl, CO and an adatom, a finer k-mesh than the energies' moved an energy of adsorption by up to 0.04 eV (2.3%), a wider cell (where the site was the same) by 0.009 eV (0.5%), and more held layers by 0.06 eV (3.7%), where the percentages are of those energies' mean size.", "method": "Plane-wave PAW DFT in our DFT code. rev-vdW-DF2 made the structures and vibrations, from starts that learned potentials proposed, and r²SCAN+rVV10, optB88-vdW and RPBE are single points on those structures. optB88-vdW is close kin to rev-vdW-DF2, so their agreement shows little, and RPBE has no dispersion, so it binds large fragments too weakly. A star marks what is adsorbed. Each fragment is alone in its cell on a clean face, where a film that grows is crowded and rough. Energies are electronic, with no zero-point energy unless they say so. The slab is Al32Rh32, with its lowest 32 atoms held, in a cell of 1.01 nm² by 22.5 Å, with a dipole correction. Its k-mesh is 2×2 shifted for structures and 3×3 for energies, which are extrapolated from a Gaussian smearing of 0.2 eV. Each energy had a search for lower electronic states. rev-vdW-DF2's also tested for a magnet, and the other methods have spin only where it found one. Wavenumbers are with the slab held still, so by the reduced mass the stretch of a bond to one of its atoms is too low, by up to about half where that atom is much the lighter. Reactants and products are each at their lowest found, and apart, from runs that aren't among those timed here. Atoms count as bonded within 1.22 times the sum of their covalent radii plus 0.1 Å, and hollows of different stacking aren't told apart.", "search": "The learned potential PET-MAD began 18 scans and 40 guesses with the bonds half made, and refined the lowest, which it also tried at 24 other places. Another learned potential climbed from 32 copies of the lowest tops. DFT tried 2 of the lowest paths, and a lower one may exist. Moves between sites and conformers are taken to be faster than the step. One calculator jumped between all these structures, which is the likely cause of any warning on its trajectory's energy.", "known_errors": ["Against 15 barriers of small molecules on Ru, Rh, Ir and NiAl, derived from measurements (three are those of functionals that match molecular beams, one of them RPBE), the mean absolute error was 0.41 eV (46% of the mean size) in rev-vdW-DF2, 0.50 (55%) in r²SCAN+rVV10, 0.35 (39%) in optB88-vdW and 0.16 (18%) in RPBE. On average rev-vdW-DF2 put the 7 from the gas 0.56 eV (77%) too low, the 5 splittings on the surface 0.29 eV (31%) too low and the 3 recombinations 0.28 eV (22%) too high. In rev-vdW-DF2, 29 differences between them of over 0.2 eV (0.87 on average) were 58% off, and 86% had the right sign. So rev-vdW-DF2 missed our pass mark (0.2 eV and 25%, with differences under 50% off and 85% right in sign). RPBE met it. Trends between faces are barely tested. No measured case had a halogen, a precursor or a large ligand, or was on Mo or a silicide.", "In all 26 whole reactions that were checked against tabulated enthalpies (of metal halides, carbonyls and RuO₄), all four methods put the way from the gaseous precursor to the film too far uphill, by a mean 1.6 to 1.9 eV a molecule (47% to 57% of the mean size). Their spread doesn't show this error, and how it's shared among the steps is unknown.", "A random 162 steps were searched again on PET-MAD alone, about three times as hard and from another seed. In rev-vdW-DF2 its top was over 0.1 eV lower (about 14% of a typical barrier) in 24, and that much higher in 11. Only 10 of the lower ones were converged saddles that lead to the products, and those were at most 0.5 eV lower.", "As a test of the program alone, VASP made r²SCAN+rVV10 single points on the same structures for 1099 steps of smaller fragments without spin. Its barriers differed from our DFT code's by a mean 0.004 eV (0.6% of their mean size), and by at most 0.03."], "outcome": "The top is a saddle that was converged on DFT's forces, with a negative curvature along its mode. DFT relaxations from its two sides gave the structures before and after it. Those could stop at 0.05 eV/Å, so either may be a shelf and no true minimum.", "top_above_the_reactants_eV": {"rev-vdW-DF2": 0.53, "r²SCAN+rVV10": 0.53, "optB88-vdW": 0.6, "RPBE": 0.62, "range": "0.09 eV, 16% of their mean size (0.07 eV without RPBE)"}, "reaction_energy_eV": {"rev-vdW-DF2": 0.22, "r²SCAN+rVV10": 0.14, "optB88-vdW": 0.29, "RPBE": 0.34, "range": "0.20 eV, 81% of their mean size (0.15 eV without RPBE)", "signs": "agree"}, "rates": {"about": "By transition-state theory, at kT/h over the highest in free energy of the top and the two sides, with no tunnelling, diffusion or count of equivalent paths. Where two fragments meet, a constant is per site, and is to be multiplied by both coverages. The adsorbate's atoms vibrate harmonically on a rigid slab, with imaginary modes and those under 50 cm⁻¹ raised to that, which understates the entropy of what is loosely bound.", "°C": [200, 300, 400], "forward": {"rev-vdW-DF2_zero_point_change_to_the_top_eV": -0.04, "rev-vdW-DF2_prefactor_over_the_top_at_300_°C_per_s": "7.2e+12", "log10_rate_constant_per_s": {"rev-vdW-DF2": [7.6, 8.6, 9.2], "r²SCAN+rVV10": [7.6, 8.6, 9.2], "optB88-vdW": [6.9, 8.0, 8.7], "RPBE": [6.7, 7.8, 8.6], "range": [0.9, 0.8, 0.6], "range_without_RPBE": [0.7, 0.6, 0.5]}}, "backward": {"rev-vdW-DF2_zero_point_change_to_the_top_eV": -0.01, "rev-vdW-DF2_prefactor_over_the_top_at_300_°C_per_s": "2.8e+12", "log10_rate_constant_per_s": {"rev-vdW-DF2": [9.2, 9.8, 10.2], "r²SCAN+rVV10": [8.4, 9.1, 9.6], "optB88-vdW": [9.2, 9.8, 10.2], "RPBE": [9.5, 10.1, 10.4], "range": [1.1, 1.0, 0.8], "range_without_RPBE": [0.8, 0.7, 0.6]}}}, "in_rev-vdW-DF2": {"apart": {"AlH3Cl*": "Al to 2 Al and 2 Rh; Cl to 1 Al; H to 1 Rh (×2)", "AlH3*": "Al to 2 Al and 2 Rh; H to 1 Rh (×2)", "Cl*": "Cl to 1 Al and 2 Rh"}, "along_the_path": {"before": {"eV_against_the_top_on_the_structures_mesh": -0.57, "parting_Al1–Cl2_Å": 2.28, "bonded": "Al to 2 Al and 2 Rh; Cl to 1 Al; H to 1 Rh (×2)"}, "top": {"eV_against_the_top_on_the_structures_mesh": 0.0, "parting_Al1–Cl2_Å": 4.34, "bonded": "Al to 2 Al and 2 Rh; Cl to 2 Rh; H to 1 Rh (×2)"}, "after": {"eV_against_the_top_on_the_structures_mesh": -0.15, "parting_Al1–Cl2_Å": 5.11, "bonded": "Al to 2 Al and 2 Rh; Cl to 1 Al and 2 Rh; H to 1 Rh (×2)"}}, "at_the_top": {"bonds_to_the_slab_Å": {"Al1–Rh(s)": [2.44, 2.44], "Al1–Al(s)": [2.93, 2.98], "Cl2–Rh(s)": [2.58, 2.58], "H3–Rh(s)": [1.65], "H4–Rh(s)": [1.65]}, "own_bonds_Å": {"Al1–H3": 2.02, "Al1–H4": 2.02, "Al1–H5": 1.58}, "bader_charge_e": 0.18, "bader_charges_e": {"Al1": 1.96, "Cl2": -0.54, "H3": -0.28, "H4": -0.28, "H5": -0.69}, "work_function_eV": {"clean": 5.05, "with_it": 5.05}, "d_band_centre_of_the_bonded_atoms_when_clean_eV": -1.61, "largest_move_of_a_slab_atom_Å": 0.19, "wavenumbers_cm-1": "85i 92 97 193 204 225 225 311 409 472 579 626 1746 1757 1922", "structure_Å": "Al1 0.00 0.00 1.92; Cl2 3.54 -2.51 1.97; H3 -1.12 -1.65 1.58; H4 1.17 1.61 1.58; H5 -0.03 0.02 3.49; Al(s) -1.76 1.25 -0.06; Al(s) 1.75 -1.24 -0.15; Rh(s) 0.91 1.21 0.00; Rh(s) -0.84 -1.26 0.00; Rh(s) 2.64 -3.64 -0.17; Rh(s) 4.31 -1.27 -0.17"}}, "run_times": ["a search for a fragment's poses with the learned potential PET-MAD (69 atoms): 281 s on 16 vCPUs (Intel Xeon).", "a search for a step's saddles with the learned potential PET-MAD (69 atoms): 540 s on 16 vCPUs (Intel Xeon).", "rev-vdW-DF2 search for a saddle and its ends in our DFT code, with the learned potential PET-MAD choosing the steps (69 atoms): 2,113 s on 16 vCPUs (Intel Xeon).", "rev-vdW-DF2 relaxation of a slab in our DFT code (64 atoms): 21 s on 16 vCPUs (AMD EPYC).", "rev-vdW-DF2 single point on a slab in our DFT code, with a search for lower electronic states, 3 runs (64 to 69 atoms): 12 to 524 s each on 16 vCPUs (AMD EPYC, Intel Xeon).", "r²SCAN+rVV10 single point on a slab in our DFT code, with a search for lower electronic states, 2 runs (64 to 69 atoms): 55 to 72 s each on 16 vCPUs (AMD EPYC).", "optB88-vdW single point on a slab in our DFT code, with a search for lower electronic states, 2 runs (64 to 69 atoms): 19 to 82 s each on 16 vCPUs (AMD EPYC, Intel Xeon).", "RPBE single point on a slab in our DFT code, with a search for lower electronic states, 2 runs (64 to 69 atoms): 16 to 42 s each on 16 vCPUs (AMD EPYC, Intel Xeon).", "searches for saddles and their ends with a learned potential, and not DFT (69 atoms): 19 s on one shared H100.", "rev-vdW-DF2 force constants of an adsorbate by finite differences in our DFT code (69 atoms): 361 s on 16 vCPUs (AMD EPYC)."]}